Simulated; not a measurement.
{"series": "Core levels after adsorption of ammonia and the methylamines on bare monoclinic ZrO₂(-111)", "what_changes": "the number of methyl groups", "about": "These values are gathered from the members' own records, and the series may have further members that aren't given here. A pair of members is compared in the methods that have both. The methods disagree on it if two put it in opposite orders, each by more than any stated margin, and it's otherwise too close to tell if one is within that margin. Signs are counted likewise. A percentage is null where the mean size is within the margin. Agreement between methods doesn't show that they're right.", "quantities": [{"quantity": "N 1s binding energy from the clean face's vacuum level, in eV", "methods_and_checks": ["Plane-wave PAW DFT in VASP 6.6.1, as the difference of total energies with and without a core hole, corrected on a surface for the hole's periodic images. Each functional takes the same structure, which r²SCAN+rVV10 in our DFT code relaxed, mostly from a learned potential's proposal. Each element's binding energies are tied to one measured line, so the functionals' agreement on their size shows little, and it's their changes between members that test them. The runs have a frozen core, and on our test molecules r²SCAN's 2p shifts of Al, Si, P and S were on average 6 to 7% larger than all-electron PySCF's, by up to 0.6 eV, and some metals' were off by as large a share or more. A small shift whose initial- and final-state parts nearly cancel can be off by a larger one. A member with unlike atoms of an element gives the sort that its note names. Unless the quantity names an element, that atom can be of another element from one member to the next, as the one that binds comes first. Outside metals each face has its own zero, its vacuum level, so a change of binding energy between faces includes that of their potentials, and spectra wouldn't show it as it stands. Members can differ in their site and coverage, and their own records have the known errors."], "members": [{"member": "NH3", "note": "1s of N in NH3, bonded to 3 H, and to Zr of the surface; its sort is unchecked against measurements", "r²SCAN": 405.48, "HSE06": 405.54, "PBEsol": 405.42}, {"member": "HNMe2", "note": "1s of N in HNMe2, bonded to H and 2 C, and to Zr of the surface; its sort is unchecked against measurements", "r²SCAN": 405.06, "HSE06": 405.13, "PBEsol": 405.12}, {"member": "NMe3", "note": "1s of N in NMe3, bonded to 3 C, and to Zr of the surface; its sort is unchecked against measurements", "r²SCAN": 405.35, "HSE06": 405.43, "PBEsol": 405.47}], "agreement": {"margin": 0.1, "all methods": {"on_each_member's_sign": {"agree": 3, "disagree": 0}, "on_each_pair's_order": {"agree": 2, "disagree": 0, "too_close_to_tell": 1}}, "HSE06 against r²SCAN": {"on_each_member's_sign": {"agree": 3, "disagree": 0}, "on_each_pair's_order": {"agree": 3, "disagree": 0}, "mean_difference": 0.07, "mean_absolute_difference_as_percent_of_the_mean_size": 0.0, "mean_absolute_difference_in_changes_between_members_as_percent_of_their_mean_size": 4.8}, "PBEsol against r²SCAN": {"on_each_member's_sign": {"agree": 3, "disagree": 0}, "on_each_pair's_order": {"agree": 2, "disagree": 0, "too_close_to_tell": 1}, "mean_difference": 0.04, "mean_absolute_difference_as_percent_of_the_mean_size": 0.0, "mean_absolute_difference_in_changes_between_members_as_percent_of_their_mean_size": 42.9}}}, {"quantity": "shift of the named atom's line from the free molecule's, in eV", "methods_and_checks": ["Plane-wave PAW DFT in VASP 6.6.1, as the difference of total energies with and without a core hole, corrected on a surface for the hole's periodic images. Each functional takes the same structure, which r²SCAN+rVV10 in our DFT code relaxed, mostly from a learned potential's proposal. Each element's binding energies are tied to one measured line, so the functionals' agreement on their size shows little, and it's their changes between members that test them. The runs have a frozen core, and on our test molecules r²SCAN's 2p shifts of Al, Si, P and S were on average 6 to 7% larger than all-electron PySCF's, by up to 0.6 eV, and some metals' were off by as large a share or more. A small shift whose initial- and final-state parts nearly cancel can be off by a larger one. A member with unlike atoms of an element gives the sort that its note names. Unless the quantity names an element, that atom can be of another element from one member to the next, as the one that binds comes first. Outside metals each face has its own zero, its vacuum level, so a change of binding energy between faces includes that of their potentials, and spectra wouldn't show it as it stands. Members can differ in their site and coverage, and their own records have the known errors."], "members": [{"member": "NH3", "note": "1s of N in NH3, bonded to 3 H, and to Zr of the surface; counted from free NH3's N bonded to 3 H; its sort is unchecked against measurements", "r²SCAN": -0.04, "HSE06": 0.02, "PBEsol": -0.1}, {"member": "HNMe2", "note": "1s of N in HNMe2, bonded to H and 2 C, and to Zr of the surface; counted from free HNMe2's N bonded to H and 2 C; its sort is unchecked against measurements", "r²SCAN": 0.2, "HSE06": 0.25, "PBEsol": 0.16}, {"member": "NMe3", "note": "1s of N in NMe3, bonded to 3 C, and to Zr of the surface; counted from free NMe3's N bonded to 3 C; its sort is unchecked against measurements", "r²SCAN": 0.6, "HSE06": 0.65, "PBEsol": 0.55}], "agreement": {"margin": 0.1, "all methods": {"on_each_member's_sign": {"agree": 2, "disagree": 0, "too_close_to_tell": 1}, "on_each_pair's_order": {"agree": 3, "disagree": 0}}, "HSE06 against r²SCAN": {"on_each_member's_sign": {"agree": 2, "disagree": 0, "too_close_to_tell": 1}, "on_each_pair's_order": {"agree": 3, "disagree": 0}, "mean_difference": 0.0533, "mean_absolute_difference_as_percent_of_the_mean_size": 19.0, "mean_absolute_difference_in_changes_between_members_as_percent_of_their_mean_size": 1.6}, "PBEsol against r²SCAN": {"on_each_member's_sign": {"agree": 2, "disagree": 0, "too_close_to_tell": 1}, "on_each_pair's_order": {"agree": 3, "disagree": 0}, "mean_difference": -0.05, "mean_absolute_difference_as_percent_of_the_mean_size": 17.9, "mean_absolute_difference_in_changes_between_members_as_percent_of_their_mean_size": 3.1}}}, {"quantity": "shift from the substrate's own line, of a surface atom that the species has changed, in eV", "methods_and_checks": ["Plane-wave PAW DFT in VASP 6.6.1, as the difference of total energies with and without a core hole, corrected on a surface for the hole's periodic images. Each functional takes the same structure, which r²SCAN+rVV10 in our DFT code relaxed, mostly from a learned potential's proposal. Each element's binding energies are tied to one measured line, so the functionals' agreement on their size shows little, and it's their changes between members that test them. The runs have a frozen core, and on our test molecules r²SCAN's 2p shifts of Al, Si, P and S were on average 6 to 7% larger than all-electron PySCF's, by up to 0.6 eV, and some metals' were off by as large a share or more. A small shift whose initial- and final-state parts nearly cancel can be off by a larger one. A member with unlike atoms of an element gives the sort that its note names. Unless the quantity names an element, that atom can be of another element from one member to the next, as the one that binds comes first. Outside metals each face has its own zero, its vacuum level, so a change of binding energy between faces includes that of their potentials, and spectra wouldn't show it as it stands. Members can differ in their site and coverage, and their own records have the known errors."], "members": [{"member": "NH3", "note": "3d5/2 of surface Zr bonded to 6 O, and to N of the species; its sort is unchecked against measurements", "r²SCAN": 0.19, "HSE06": 0.2, "PBEsol": 0.16}, {"member": "HNMe2", "note": "3d5/2 of surface Zr bonded to 6 O, and to N of the species; its sort is unchecked against measurements", "r²SCAN": 0.11, "HSE06": 0.12, "PBEsol": 0.08}, {"member": "NMe3", "note": "3d5/2 of surface Zr bonded to 6 O, and to N of the species; its sort is unchecked against measurements", "r²SCAN": -0.01, "HSE06": 0.0, "PBEsol": -0.03}], "agreement": {"margin": 0.1, "all methods": {"on_each_member's_sign": {"agree": 1, "disagree": 0, "too_close_to_tell": 2}, "on_each_pair's_order": {"agree": 2, "disagree": 0, "too_close_to_tell": 1}}, "HSE06 against r²SCAN": {"on_each_member's_sign": {"agree": 2, "disagree": 0, "too_close_to_tell": 1}, "on_each_pair's_order": {"agree": 2, "disagree": 0, "too_close_to_tell": 1}, "mean_difference": 0.01, "mean_absolute_difference_as_percent_of_the_mean_size": 9.7, "mean_absolute_difference_in_changes_between_members_as_percent_of_their_mean_size": 0.0}, "PBEsol against r²SCAN": {"on_each_member's_sign": {"agree": 1, "disagree": 0, "too_close_to_tell": 2}, "on_each_pair's_order": {"agree": 2, "disagree": 0, "too_close_to_tell": 1}, "mean_difference": -0.0267, "mean_absolute_difference_as_percent_of_the_mean_size": 25.8, "mean_absolute_difference_in_changes_between_members_as_percent_of_their_mean_size": 5.0}}}, {"quantity": "C 1s binding energy from the clean face's vacuum level, in eV", "methods_and_checks": ["Plane-wave PAW DFT in VASP 6.6.1, as the difference of total energies with and without a core hole, corrected on a surface for the hole's periodic images. Each functional takes the same structure, which r²SCAN+rVV10 in our DFT code relaxed, mostly from a learned potential's proposal. Each element's binding energies are tied to one measured line, so the functionals' agreement on their size shows little, and it's their changes between members that test them. The runs have a frozen core, and on our test molecules r²SCAN's 2p shifts of Al, Si, P and S were on average 6 to 7% larger than all-electron PySCF's, by up to 0.6 eV, and some metals' were off by as large a share or more. A small shift whose initial- and final-state parts nearly cancel can be off by a larger one. A member with unlike atoms of an element gives the sort that its note names. Unless the quantity names an element, that atom can be of another element from one member to the next, as the one that binds comes first. Outside metals each face has its own zero, its vacuum level, so a change of binding energy between faces includes that of their potentials, and spectra wouldn't show it as it stands. Members can differ in their site and coverage, and their own records have the known errors."], "members": [{"member": "HNMe2", "note": "1s of C in HNMe2, bonded to 3 H and N; its sort is unchecked against measurements", "r²SCAN": 291.22, "HSE06": 291.26, "PBEsol": 291.17}, {"member": "NMe3", "note": "1s of C in NMe3, bonded to 3 H and N; its sort is unchecked against measurements", "r²SCAN": 291.13, "HSE06": 291.18, "PBEsol": 291.07}], "agreement": {"margin": 0.1, "all methods": {"on_each_member's_sign": {"agree": 2, "disagree": 0}, "on_each_pair's_order": {"agree": 0, "disagree": 0, "too_close_to_tell": 1}}, "HSE06 against r²SCAN": {"on_each_member's_sign": {"agree": 2, "disagree": 0}, "on_each_pair's_order": {"agree": 0, "disagree": 0, "too_close_to_tell": 1}, "mean_difference": 0.045, "mean_absolute_difference_as_percent_of_the_mean_size": 0.0, "mean_absolute_difference_in_changes_between_members_as_percent_of_their_mean_size": null}, "PBEsol against r²SCAN": {"on_each_member's_sign": {"agree": 2, "disagree": 0}, "on_each_pair's_order": {"agree": 0, "disagree": 0, "too_close_to_tell": 1}, "mean_difference": -0.055, "mean_absolute_difference_as_percent_of_the_mean_size": 0.0, "mean_absolute_difference_in_changes_between_members_as_percent_of_their_mean_size": null}}}]}